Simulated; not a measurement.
{"formula": "Ni5HfO4(BO3)2", "space_group": "Pnma", "property": "a calculation that gave no result", "of": {"calculation": "magnetocrystalline anisotropy", "settings": {"functional": "r2SCAN", "self-consistent": false}}, "method": {"name": "magnetocrystalline anisotropy, for the crystal as relaxed in r²SCAN+U (U = 2.4 eV on Ni)", "program": "dft"}, "notes": ["The remaining notes are on the crystal's structure and ground state.", "In our tests on oxides of divalent Mn or Ni, the gap in r²SCAN with a U was mostly too narrow, by up to 1.8 eV.", "r²SCAN+U can choose the wrong magnetic order, or give one to a crystal that really has none."], "structure": {"cell": {"a": 9.326, "b": 6.115, "c": 12.332}, "sites": [["Ni", "4a", 0, 0, 0], ["Ni", "4c", 0.0068, 0.25, 0.4977], ["Ni", "4c", 0.2619, 0.25, 0.386], ["Ni", "8d", 0.0009, 0.5056, 0.7169], ["Hf", "4c", 0.2397, 0.25, 0.8833], ["B", "4c", 0.2274, 0.25, 0.1439], ["B", "4c", 0.2772, 0.25, 0.6352], ["O", "4c", 0.1298, 0.25, 0.6401], ["O", "4c", 0.1517, 0.25, 0.2392], ["O", "4c", 0.1533, 0.25, 0.0451], ["O", "4c", 0.3521, 0.25, 0.7335], ["O", "4c", 0.3534, 0.25, 0.5399], ["O", "4c", 0.3752, 0.25, 0.1428], ["O", "8d", 0.1019, 0.4984, 0.8559], ["O", "8d", 0.1116, 0.5054, 0.4239]], "relaxed_in": "r²SCAN+U (U = 2.4 eV on Ni)", "starting_structure": "a measured one from the Crystallography Open Database"}, "ground_state": {"method": "r²SCAN+U", "program": "dft", "energy_above_hull_meV_per_atom": 0, "magnetic_order": "antiferromagnetic"}, "notes_on_the_results": {"notes": ["The anisotropy is not settled, since the spins' response to spin–orbit coupling comes out unstable. An unstable response may be the method's fault, or the calculated collinear order may be no minimum."]}, "run_times": {"this_calculation": ["r²SCAN single point with force-theorem magnetic anisotropy, stopped by an error, 3 runs (72 atoms, 18 k-points, spin-polarised): 5.1 to 17 min each on 16 vCPUs (AMD EPYC), summing to 27 min."]}}